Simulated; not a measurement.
{"formula": "IrSiS", "space_group": "P2_1", "property": "band gap", "method": {"name": "HSE06, without phonons or spin–orbit coupling, but for the values that name the coupling", "program": "dft", "known_error": "In our tests on nine compounds of Pd, Pt or Ir without moments, none an oxide, fluoride or chloride, HSE06 missed the measured gap by 0.3 eV on average, either way."}, "notes": ["In our tests on eight semiconductors of Ru or Ir, HSE06's gaps were 0.3 eV wider than measured on average, and r²SCAN's were the nearer in six.", "HSE06's band edges were sought on its k-mesh, at points where the ground state's bands lie at or near their edges, and where its own levels pointed to a narrower gap. So a place that symmetry doesn't fix is usually taken from those bands, and is only rough.", "The change that spin–orbit coupling makes to the gap is from HSE06 made self-consistent with it.", "Coordinates of k are in the reciprocal axes of the conventional cell."], "values": {"band_gap_eV": 1.63, "gap_type": "indirect", "valence_top_at": "near k = (0.49, 0.37, 0.02)", "conduction_bottom_at": "Γ", "least_direct_gap_eV": 1.88, "least_direct_gap_at": "near k = (0.2, 0.42, −0.5)", "band_gap_with_spin_orbit_eV": 1.54, "least_direct_gap_with_spin_orbit_eV": 1.73}, "structure": {"cell": {"a": 5.876, "b": 5.864, "c": 5.974, "beta": 112.9}, "sites": [["Ir", "2a", 0.2221, 0, 0.4557], ["Ir", "2a", 0.2284, 0.5012, 0.956], ["Si", "2a", 0.162, 0.8666, 0.0631], ["Si", "2a", 0.3447, 0.3718, 0.3783], ["S", "2a", 0.1656, 0.6138, 0.5585], ["S", "2a", 0.3459, 0.1054, 0.877]], "relaxed_in": "r²SCAN", "starting_structure": "a calculated one from the Alexandria database"}, "ground_state": {"method": "r²SCAN", "program": "dft", "energy_above_hull_meV_per_atom": 41, "band_gap_eV": 1.08, "band_gap_with_spin_orbit_eV": 1.0, "magnetic_order": "none"}, "notes_on_the_results": {"notes": ["The remaining notes are on the crystal's structure and ground state.", "The crystal lies 41 meV per atom above another structure of this formula, one built by analogy with a form of IrSiTe, in space group P2_1/c."]}, "run_times": {"this_property": ["HSE06 single point with band energies, 2 runs (12 atoms): 15 s (3×3×3 k-mesh, bands at 3 k-points) and 32 s (80 k-points, bands at 9 k-points) on 16 vCPUs (AMD EPYC).", "HSE06+SOC single point with band energies (12 atoms, 3×3×3 k-mesh, bands at 3 k-points): 89 s on 16 vCPUs (AMD EPYC).", "Together these used 36 vCPU-minutes."]}}